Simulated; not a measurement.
{"formula": "Ti4RhCu", "space_group": "P4/mmm", "property": "optical response and colour of a metal", "method": {"name": "r²SCAN", "program": "dft", "known_error": "In our tests on 21 metals, its reflectance near 633 nm missed the measured one by 4 percentage points in the median, but by 19 to 28 in copper, TiN and AuAl₂, and in an earlier test by 38 in VN."}, "notes": ["The spectrum is that of independent particles, without local fields or spin–orbit coupling. The free electrons' damping isn't calculated, but taken as 0.1 eV. The transitions between bands are smeared by 0.1 eV, and their lifetimes, which would smooth peaks and dips, are left out.", "A reflectance is a flat surface's at normal incidence, and the colour is that of its mirror reflection in daylight. They and ε are means over polarisations. The film is free-standing and has that mean ε, and the sunlight is AM1.5G. The sphere is far smaller than the wavelength, and a value for a range is a mean over photon energy. The dip is the lowest clear local minimum from 390 to 750 nm, and its place is only rough.", "The lowest plasmon is taken as the first energy at which ε₁ rises through zero with an ε₂ under 2, or under 5 if that zero is sharp. The strongest peak of energy loss can lie far higher. Over 8 eV ε₁ often grazes zero, so the plasmon can be many eV wide, and another zero could have counted. Its energy hasn't been tested against measurement."], "values": {"unscreened_plasma_energy_of_free_electrons_eV": 3.35, "least_unscreened_plasma_energy_over_polarisations_eV": 2.14, "polarisation_of_plasmon_and_onset": "across c", "lowest_plasmon_eV": 11.43, "interband_onset_eV": null, "reflectance_percent": {"450 nm": 55, "550 nm": 63, "633 nm": 60, "650 nm": 60}, "permittivity_at_633_nm": {"ε1": 0.05, "ε2": 32}, "dip_in_reflectance": {"wavelength_nm": 400, "reflectance_percent": 43}, "interband_ε2": {"0.5 eV": 54, "0.75 eV": 56, "1 eV": 45, "1.25 eV": 34, "1.5 eV": 30, "2 eV": 31, "3 eV": 11, "5 eV": 10}, "colour_CIELAB": {"L*": 83, "a*": -5, "b*": 6, "C*": 8}, "sunlight_absorbed_by_an_opaque_piece_percent": 40, "daylight_through_a_10_nm_film_percent": 16, "width_of_hyperbolic_range_eV": 0.0, "absorption_of_a_small_sphere_in_water_um2_per_um3": {"400 to 700 nm": 14, "700 to 1350 nm": 4.1}, "mean_interband_ε2_from_800_to_2500_nm": 44}, "structure": {"cell": {"a": 3.01, "c": 10.127}, "sites": [["Ti", "2g", 0, 0, 0.3368], ["Ti", "2h", 0.5, 0.5, 0.1587], ["Rh", "1a", 0, 0, 0], ["Cu", "1d", 0.5, 0.5, 0.5]], "relaxed_in": "r²SCAN", "starting_structure": "a calculated one from the Open Quantum Materials Database"}, "ground_state": {"method": "r²SCAN", "program": "dft", "energy_above_hull_meV_per_atom": 17, "magnetic_order": "none"}, "notes_on_the_results": {"notes": ["The free electrons' plasma energy is 3.35 eV (3.8 across c and 2.1 along c). The plasmon is given for light polarised across c, where the crystal conducts best. That polarisation's ε₁ first rises through zero at 0.65 eV, but with an ε₂ of 51 that is too damped to count as a plasmon. The lowest zero that is sharp, or has little loss, is the plasmon at 11.43 eV.", "Up to 8 eV, the mean ε₂ of the transitions between bands has a local peak of 20 at 3.8 eV. For light polarised across c, the ε₂ of the transitions between bands is already over 1 at 0.3 eV, the lowest energy that is looked at, so no onset is given. A clear window, in which it stays under 1 just above the plasmon, is looked for only where the plasmon lies under 5 eV.", "At 633 nm, by axis, ε is −0.88 + 36i across c and 1.9 + 23i along c. Depending on the polarisation, it reflects 63% across c and 54% along c, a contrast of 9 points.", "Between 0.5 and 5 eV, a small sphere of it in water absorbs with its most prominent peak at 2.96 eV, where its cross-section for each volume is 26 μm² per μm³ and ε is 0.26 + 10i for the polarisation that absorbs most. By 5 eV that cross-section has risen further, to 49. The sphere's plasmon needs ε₁ near −3.5 and a small ε₂.", "From 0.3 eV, the lowest energy that is looked at, to 0.64 eV, ε₁ is negative for one polarisation and positive for another, and that is the widest of several such stretches. But to count as hyperbolic it has to be larger in size than ε₂ in both, and no such range is 0.05 eV wide. Within that stretch it comes nearest at 0.49 eV, where ε is −29 + 64i across c and 30 + 64i along c."]}, "run_times": {"this_property": ["r²SCAN single point with independent-particle optics (6 atoms, 588 k-points, 147-point k-mesh for the optics, 97 bands, k·p interpolation between the k-points): 44 s on 4 vCPUs (Intel Xeon)."]}}